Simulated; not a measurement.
{"formula": "LiScSiO4", "space_group": "Pnma", "property": "elastic stiffness", "method": {"name": "r²SCAN, from the stresses under strains of about 1% with the atoms relaxed, at 0 K", "program": "dft", "known_error": "In our tests of r²SCAN on semiconductors and insulators without moments, the bulk modulus was typically 6% from the measured one (167 crystals), and the shear modulus 4%, mostly too high (57)."}, "notes": ["The constants are the independent ones, in Voigt's notation, with x along a and y in the plane of a and b.", "The first three moduli are a polycrystal's, as Hill's means of Reuss's and Voigt's bounds, and they give the sound speeds and the Debye temperature. The hydrostatic bulk modulus is a single crystal's, in the limit of zero pressure. The minimum conductivity is Cahill's estimate of what vibrations alone would carry in the same solid fully disordered, at high temperature, and isn't the crystal's.", "An elastically stable crystal can still have unstable vibrations.", "The remaining notes are on the crystal's structure and ground state.", "The gap in r²SCAN is typically 20 to 30% too narrow, by our tests."], "structure": {"cell": {"a": 10.414, "b": 5.97, "c": 4.807}, "sites": [["Li", "4a", 0, 0, 0], ["Sc", "4c", 0.2256, 0.25, 0.4924], ["Si", "4c", 0.4094, 0.25, 0.9314], ["O", "4c", 0.0528, 0.25, 0.699], ["O", "4c", 0.4004, 0.25, 0.2646], ["O", "8d", 0.1679, 0.5393, 0.2824]], "relaxed_in": "r²SCAN", "starting_structure": "a measured one from the Crystallography Open Database"}, "values": {"bulk_modulus_GPa": 113, "shear_modulus_GPa": 69.7, "young_modulus_GPa": 174, "poisson_ratio": 0.24, "elastically_stable": true, "elastic_constants_GPa": {"C11": 208, "C12": 67.7, "C13": 60.0, "C22": 221, "C23": 56.1, "C33": 223, "C44": 56.8, "C55": 67.9, "C66": 70.5}, "density_g_per_cm3": 3.2, "hydrostatic_bulk_modulus_GPa": 113, "bulk_modulus_bounds_GPa": [113, 113], "shear_modulus_bounds_GPa": [69.2, 70.2], "universal_anisotropy_index": 0.08, "bulk_over_shear_modulus": 1.62, "young_moduli_along_x_y_z_GPa": [179, 192, 199], "linear_compressibilities_along_x_y_z_per_TPa": [3.03, 2.85, 2.95], "longitudinal_sound_speed_km_per_s": 8.03, "transverse_sound_speed_km_per_s": 4.67, "mean_sound_speed_km_per_s": 5.18, "debye_temperature_K": 700, "minimum_lattice_thermal_conductivity_W_per_m_K": 2.0}, "measured": ["Measured: bulk modulus 118 GPa (olivine, single crystal, 300 K, isothermal, K' fixed at 4, high-pressure X-ray diffraction)."], "ground_state": {"method": "r²SCAN", "program": "dft", "energy_above_hull_meV_per_atom": 0, "magnetic_order": "none"}, "run_times": {"this_property": ["r²SCAN relaxation in a fixed cell for the elastic constants, 2 runs (28 atoms, 64 k-points, 6 steps): 58 s to 3.8 min each on 4 vCPUs.", "r²SCAN relaxation in a fixed cell for the elastic constants, 2 runs (28 atoms, 64 k-points, 5 steps): 26 to 39 s each on 16 vCPUs (Intel Xeon).", "r²SCAN relaxation in a fixed cell for the elastic constants, 3 runs (28 atoms, 64 k-points): from 3 s (2 steps) to 4 s (5 steps) on one H100 GPU, summing to 10 s.", "Together these used 36 vCPU-minutes and 10 s of an H100."]}}